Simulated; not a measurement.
{"formula": "HoSb", "space_group": "Fm-3m", "property": "Mössbauer parameters", "of": {"nucleus": "121Sb"}, "method": {"name": "r²SCAN+rVV10", "program": "our DFT code", "known_error": "In our tests its isomer shifts missed 16 measured ones by 0.5 mm/s on average, and its quadrupole couplings missed 83 measured ones of various elements, three of them Sb's, by 10% in the median."}, "notes": ["The parameters are for atoms at rest. Velocities are for the γ ray of 37.13 keV.", "The isomer shift is against InSb, from the density at the nucleus by a straight line that is fitted to the measured shifts of 16 sites. In our tests that line put InSb itself at +0.47 mm/s, and not at zero. How well it ranks similar crystals hasn't been tested. Any hyperfine field from the 4f moments of Ho is left out.", "The values leave out spin–orbit coupling.", "The remaining notes are on the crystal's structure and ground state.", "Ho is calculated as trivalent, with its 4f electrons held in the core, so their moment and levels are left out. Its PAW file is pslibrary's, regenerated with an added f projector that was set by agreement with VASP.", "The ground state's values with spin–orbit coupling are our DFT code's without it, plus the changes that VASP finds in r²SCAN, since our DFT code can't add it with our PAW files that hold 4f electrons in the core."], "values": {"sites": {"Sb": {"isomer_shift_mm_per_s": 1.5, "quadrupole_coupling_mm_per_s": 0}}}, "structure": {"cell": {"a": 6.131}, "sites": [["Ho", "4a", 0, 0, 0], ["Sb", "4b", 0.5, 0.5, 0.5]], "relaxed_in": "r²SCAN+rVV10", "starting_structure": "a measured one from the Crystallography Open Database"}, "ground_state": {"method": "r²SCAN+rVV10", "program": "our DFT code", "energy_above_hull_meV_per_atom": 0, "magnetic_order_without_4f_moments": "none"}, "notes_on_the_results": {"notes": ["By Löwdin's projections, Sb's valence shell holds 1.52 s and 3.96 p electrons. These counts move charge from anions to cations, so they compare only between sites with like neighbours, and to about 0.03 electron. In a few test crystals an s electron was worth about −19 mm/s of shift, and a p electron +1."]}, "run_times": {"this_property": ["Our DFT code, r²SCAN+rVV10 single point with electric field gradients, 2 runs (2 atoms): 5 s (19×19×19 k-mesh) and 13 s (26×26×26 k-mesh) on 4 vCPUs (AMD EPYC).", "Our DFT code, r²SCAN+rVV10 single point (2 atoms, 15×15×15 k-mesh): 5 s on 4 vCPUs (AMD EPYC).", "Together these used 92 vCPU-seconds."]}}